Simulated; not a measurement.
{"formula": "Pa2Br8F", "space_group": "Immm", "property": "band gap", "method": {"name": "HSE06, without phonons or spin–orbit coupling", "program": "dft", "known_error": "We have no test on such magnets, and in our tests on four magnetic dioxides of actinides HSE06 missed the measured gap by 0.3 eV on average."}, "notes": ["Whether the gap is direct is judged in the zone of the magnetic cell, which is twice as large as the crystal's primitive cell and folds its bands.", "HSE06 with spin–orbit coupling isn't set up here for magnets.", "Spin–orbit coupling, which is left out, splits a partly filled f shell, and may change this gap markedly.", "The remaining notes are on the crystal's structure and ground state.", "Few compounds of Pa have been made, so a missing competing phase is likelier than usual.", "A partly filled 5f shell has several states in r²SCAN, and a calculation can end in one that is up to 0.1 eV per atom above the lowest, with another gap and another ranking of the magnetic orders.", "r²SCAN+rVV10 can give a metal moments that are too large, or that the real one lacks, and can choose the wrong order."], "caution": "Some of these results are doubtful; see the notes after them.", "values": {"band_gap_eV": 0.5, "gap_type": "direct", "least_direct_gap_eV": 0.5, "band_gap_with_spin_orbit_eV": null, "sizes_of_the_largest_moments_within_atomic_spheres_μB": {"Pa": 0.82}}, "structure": {"cell": {"a": 5.693, "b": 10.598, "c": 13.758}, "sites": [["Pa", "4i", 0, 0, 0.1645], ["Br", "4i", 0, 0, 0.3574], ["Br", "4j", 0.5, 0, 0.1408], ["Br", "8l", 0, 0.2502, 0.1455], ["F", "2a", 0, 0, 0]], "relaxed_in": "r²SCAN+rVV10", "starting_structure": "a calculated one from the Alexandria database"}, "ground_state": {"method": "r²SCAN+rVV10", "program": "dft", "energy_above_hull_meV_per_atom": 101, "band_gap_eV": 0.0, "band_gap_with_spin_orbit_eV": 0.0, "magnetic_order": "antiferromagnetic"}, "notes_on_the_results": {"notes": ["HSE06's state is the lower of two that were found with the d or f orbitals filled differently, by 8 meV per atom.", "HSE06's run for the gap ends with other moments than the ground state's: the net moment per formula unit goes from 0.00 to 1.00 μB.", "The remaining notes are on the crystal's structure and ground state.", "The ground state's moments on protactinium are the spins alone, without the orbital moments that spin–orbit coupling brings. The real moments on protactinium, and their order, may be quite different, or they may vanish.", "The ground state's Fermi level lies less than 0.1 eV above a gap of about 1.8 eV, with 2 electrons between them for every 22 atoms, and less than 0.1 eV below a gap of about 0.7 eV, with 2 holes between them for every 22 atoms. r²SCAN puts the filled 5f levels of protactinium too high and the empty ones too low, which can close a gap. Such salts are usually insulators, so the real crystal may well have a gap."]}, "run_times": {"this_property": ["HSE06 single point with band energies, 3 runs (22 atoms, 12 k-points, spin-polarised): from 10 min (bands at 3 k-points) to 11 min (bands at 7 k-points) on 32 vCPUs (Intel Xeon), summing to 31 min.", "PBEsol+U single point, 2 runs (22 atoms, 9 k-points, spin-polarised): 55 to 60 s each on 4 vCPUs (Intel Xeon).", "PBEsol+U single point (22 atoms, 9 k-points, spin-polarised): 69 s on 16 vCPUs (Intel Xeon).", "PBEsol+U search for the lowest filling of the orbitals (22 atoms, 9 k-points, spin-polarised, light settings): 2.9 min on 4 vCPUs (Intel Xeon).", "Together these used 17 vCPU-hours."]}}